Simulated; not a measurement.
{"formula": "La2AlSi", "space_group": "P2_1/m", "property": "Bader charges", "method": {"name": "r²SCAN, with Bader's analysis of the density", "program": "our DFT code", "known_error": "In our tests on over 100 crystals, our DFT code's and VASP's mean charges of an element differed by 0.01 e in the median, and by about 0.3 e at most, in perchlorates, where our DFT code's match a calculation with all the electrons."}, "notes": ["A Bader charge is not an oxidation state: in a salt it's usually smaller, and in an alloy it also counts how the atoms share the space.", "Our own script averages the atoms' charges, and gives any maximum of the density on a bond between two like atoms of a non-metal or metalloid to those atoms.", "Electrons between the atoms, as in an electride, count as an atom's unless the density has a maximum there.", "The remaining notes are on the crystal's structure and ground state.", "r²SCAN can give a metal moments that are too large, or that the real one lacks, and can choose the wrong order."], "structure": {"cell": {"a": 6.234, "b": 4.164, "c": 9.024, "beta": 108.07}, "sites": [["La", "2e", 0.2076, 0.25, 0.4256], ["La", "2e", 0.7178, 0.25, 0.9317], ["Al", "2e", 0.6532, 0.25, 0.2806], ["Si", "2e", 0.1507, 0.25, 0.7852]], "relaxed_in": "r²SCAN", "starting_structure": "a calculated one from the Alexandria database"}, "values": {"mean_charges_e": {"La": 1.22, "Al": -0.28, "Si": -2.15}, "mean_basin_volumes_Å3": {"La": 26.8, "Al": 24.5, "Si": 33.3}}, "ground_state": {"method": "r²SCAN", "program": "our DFT code", "energy_above_hull_meV_per_atom": 0, "magnetic_order": "antiferromagnetic"}, "run_times": {"this_property": ["Our DFT code, r²SCAN single point with Bader charges (16 atoms, 210 k-points, spin-polarised): 86 s on 16 vCPUs (Intel Xeon)."]}}